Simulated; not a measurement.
{"formula": "Dy3AgGeS7", "space_group": "P6_3", "property": "point defect", "of": {"defect": "N on S's site", "site": ["S", "6c", 0.1016, 0.5807, 0.6514]}, "method": {"name": "HSE06 supercell at one k-point, with the atoms held where r²SCAN left them after a search in PBEsol, and corrected for its size", "program": "VASP 6.6.1, with our DFT code for the band gap and the permittivities, and pydefect 0.10.1 for the correction"}, "notes": ["Only the nearest neighbours are listed, so longer bonds may be left out.", "The remaining notes are on the crystal's structure and ground state.", "Dy is calculated as trivalent, with its 4f electrons held in the core, so their moment and levels are left out. Its PAW file is pslibrary's, regenerated with an added f projector that was set by agreement with VASP.", "r²SCAN puts Cu's and Ag's filled d levels too high, so such a compound's gap is typically 0.6 to 1.1 eV too narrow, and can close."], "caution": "Some of these results are doubtful; see the notes after them.", "values": {"host_band_gap_eV": 2.92, "stable_charges": null, "transition_levels": [{"charges": "+3/-1", "above_valence_band_eV": null, "below_conduction_band_eV": null}]}, "structure": {"cell": {"a": 9.981, "c": 5.774}, "sites": [["Ag", "2a", 0, 0, 0], ["Dy", "6c", 0.1332, 0.361, 0.3978], ["Ge", "2b", "1/3", "2/3", 0.813], ["S", "2b", "1/3", "2/3", 0.1919], ["S", "6c", 0.107, 0.275, 0.9366], ["S", "6c", 0.1016, 0.5807, 0.6514]], "relaxed_in": "r²SCAN", "starting_structure": "a guess, made by putting other elements into another crystal's structure, and relaxing or resizing it with learned potentials"}, "ground_state": {"method": "r²SCAN", "program": "our DFT code", "energy_above_hull_meV_per_atom": 10, "magnetic_order_without_4f_moments": "none"}, "notes_on_the_results": {"notes": ["Charges from +3 to −1 were calculated, in a supercell of 48 atoms whose images lie 10.0 Å apart. There, at one mean-value k-point, away from Γ, VASP relaxed 18 defect structures with PBEsol, and then, with r²SCAN, the best at each charge that the defect held. A relaxation stops, often at its first step in the second functional, once it is predicted to gain under 4 meV more in the first or 8 meV in the second, and that gain is counted. One that runs out of steps may have up to 50 meV left. The size correction (after Kumagai and Oba) uses a static permittivity of 15.8 to 16.3 by axis. Of three sites it is on the one that is lowest at a charge of −1, by 0.16 and 0.89 eV in PBEsol. Its other charges were started only there, and on another site its levels may differ.", "VASP then ran HSE06 on four of the defect's structures and on the perfect cell, with the atoms held. Those are the states that were stable in r²SCAN or might become so, and the hybrid hasn't tested any other charge. The valence-band top is the perfect cell's highest level, moved by r²SCAN's step from its k-point to the true top, and the gap of 2.9 eV is HSE06's by our DFT code. The 4f electrons of Dy are held in the core, so any band edge, level or trapping that they would bring is left out.", "As the Fermi level rises through the gap, the defect's charge seems to go from +3 to −1. (+3/−1) isn't settled: at a charge of 0, the search for a trapped hole found only one that has at most a quarter of its orbital on any one atom, and whose depth this method can't give. Whatever that state's energy, the charges +1 and −1 cross 0.25 eV above the valence-band top and 2.68 eV below the conduction-band bottom, so the acceptor level is at least that deep. The charge of +3 may not be stable at all, since the state at a charge of 0 may lie lower.", "Counting from the valence-band top, the study from r²SCAN's energies, in the same gap, has (+3/−1) unsettled at 0.40 eV.", "At a charge of −1, it has 1 Ge at 1.86 Å and 3 Dy at 2.22 to 2.70 Å, where S had 1 Ge at 2.23 Å and 3 Dy at 2.78 to 3.04 Å, and one Dy atom has moved 1.0 Å towards the defect's site. At a charge of +3, it has 2 S at 1.80 Å and 2 Dy at 2.45 to 2.49 Å, where S had 1 Ge at 2.23 Å and 3 Dy at 2.78 to 3.04 Å (of which 1 Dy is now 4.44 Å away and 1 Ge is now 3.88 Å away), and lies 1.7 Å off the site, and one Ge atom has moved 1.1 Å away from the defect's site.", "These further numbers aren't settled. By HSE06's own states, at +3, +2, +1 and −1, (+3/−1) lies 0.47 eV above the valence-band top.", "HSE06 often makes so wide a gap too narrow, by a few tenths of an eV or, in the widest, by over 2 eV, so levels may lie further from one edge or both than is given, and one just inside the true gap may be missed."], "on_the_method": {"known_error": "Only two deep acceptors' levels were checked, which were 0.06 and 0.13 eV deeper than measured."}}, "run_times": {"this_property": ["Our DFT code, r²SCAN single point (24 atoms, 36 k-points): 14 s on 4 vCPUs (AMD EPYC).", "Our DFT code, HSE06 single point with band energies (24 atoms, 36 k-points, bands at 4 k-points): 11 min on 16 vCPUs (Intel Xeon).", "Our DFT code, r²SCAN single point with band energies (24 atoms, 45 k-points, bands at 4 k-points): 22 s on 4 vCPUs (AMD EPYC).", "Our DFT code, r²SCAN DFPT Γ-point phonons, permittivity and Born charges with their ground state (24 atoms, 45 k-points, 288-point k-mesh for the field's response in a reduced basis): 26 min on 16 vCPUs (Intel Xeon).", "pydefect, finite-size charge corrections, 30 runs: 1 to 3 s each on 4 vCPUs, summing to 61 s.", "Its runs, timed or not, include those on the perfect crystal, and the semilocal search for the defect's structures."]}}